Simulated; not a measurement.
{"formula": "Ca2MgCu4Ga3", "space_group": "P-4m2", "property": "orbital make-up of the electronic states", "method": {"name": "r²SCAN, with Löwdin's projections of the states", "program": "our DFT code", "known_error": "In our tests on 61 crystals, our DFT code and VASP agreed within 0.05 eV on a centre and 1 point on a share nine times in ten, but another choice of orbitals often changes a share by 10 to 60% of itself, and typically moves a centre by 0.1 eV, or by 0.3 for an early metal's d and 0.7 for a metal's p."}, "notes": ["Our DFT code projects the states on free atoms' orbitals, made orthogonal by Löwdin's method, and our own script averages over energy, so counts and shares are approximate.", "A shell's centre is the mean energy of the middle 80% of its filled states, over all its element's atoms, and its marks are the means around their 10% and 90% points. Its count includes its share of the bonds, so a formally empty shell has one too.", "Energies are from the Fermi level, and states are counted down to −12 eV, or −17 for Ga 4s and Ga 4p. A shell may have gaps between its marks, so its centre is a mean and needn't be a level. Weight in a distant band can pull a mark far out, and the centre too.", "Densities of states are of both spins, and are converged to about 5%, except beside narrow peaks and in dips. Those at the Fermi level are averaged over about 0.1 eV, so beside a steep edge they take in its tail.", "The rest of the states lies in shells that aren't named, such as most elements' outer s, or in no orbital, as between the atoms. Most metals' empty p shells aren't projected on, so their neighbours' counts and shares take in part of that weight.", "The empty d shell of Ca is projected on for the shares, and not for the counts.", "The d shell of Ca is wide enough to take in part of the neighbours' states, so its weight at the Fermi level can be too high."], "structure": {"cell": {"a": 4.18, "c": 10.348}, "sites": [["Ca", "2g", 0, 0.5, 0.2646], ["Mg", "1a", 0, 0, 0], ["Cu", "1c", 0.5, 0.5, 0.5], ["Cu", "1d", 0, 0, 0.5], ["Cu", "2g", 0, 0.5, 0.8544], ["Ga", "1b", 0.5, 0.5, 0], ["Ga", "2g", 0, 0.5, 0.6213]], "relaxed_in": "r²SCAN", "starting_structure": "a calculated one from the Alexandria database"}, "values": {"filled_shells": {"Cu 3d": {"electrons_per_atom": 9.7, "centre_eV": -3.27, "lower_mark_eV": -3.9, "upper_mark_eV": -2.6}, "Ga 4s": {"electrons_per_atom": 1.5, "centre_eV": -6.36, "lower_mark_eV": -8.3, "upper_mark_eV": -1.7}, "Ga 4p": {"electrons_per_atom": 3.0, "centre_eV": -2.46, "lower_mark_eV": -5.0, "upper_mark_eV": -0.3}}, "states_at_the_fermi_level_per_eV_per_atom": 0.45, "mean_states_per_eV_per_atom_in_ranges_from_the_fermi_level": {"−1.5 to 0 eV": 0.43, "−0.3 to 0 eV": 0.47, "0 to 0.3 eV": 0.46, "0 to 1.5 eV": 0.38}, "shares_at_the_fermi_level_percent": {"Ga 4p": 48, "Ca 3d": 21, "Cu 3d": 10, "Ga 4s": 3, "the rest": 18}, "states_at_the_fermi_level_per_eV_per_atom_of_its_element": {"Ca 3d": 0.48, "Cu 3d": 0.11, "Ga 4s": 0.048, "Ga 4p": 0.72}}, "ground_state": {"method": "r²SCAN", "program": "our DFT code", "energy_above_hull_meV_per_atom": 62, "magnetic_order": "none"}, "notes_on_the_results": {"notes": ["Within 1.5 eV of the Fermi level the density of states, per eV and atom and averaged over about 0.1 eV, is highest (0.49) at −0.25 eV. Within 1.5 eV of the Fermi level it is lowest (0.27) at +1.35 eV."]}, "run_times": {"this_property": ["Our DFT code, r²SCAN single point with density of states, 2 runs (10 atoms, 324 k-points, 1,792-point k-mesh for the density of states): 25 to 26 s each on 16 vCPUs (AMD EPYC).", "Of these, the runs added for the analysis of the shells (methods run: r²SCAN) used 6.7 vCPU-minutes.", "Of these, the runs added for the analysis of the Fermi level (methods run: r²SCAN) used 6.9 vCPU-minutes.", "A calculation may also rest on runs that weren't added for it."]}}